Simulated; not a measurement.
{"formula": "HfB2", "space_group": "P6/mmm", "property": "dilute substitutional solute", "of": {"solute": "Te"}, "method": {"name": "r²SCAN supercell, relaxed in a fixed cell and corrected for its strain", "program": "dft", "known_error": "In pure non-magnetic metals, plain r²SCAN missed 22 measured heats of solution by 0.13 eV on average and up to 0.5, 32 changes of volume by 0.6 Å³ and up to 3.8, with transition metals' the worst, and 18 bindings with a vacancy by 0.07 eV and up to 0.2, and all three heats at saturation were 0.3 to 0.7 eV too high; no compound was checked."}, "notes": ["One atom of Te took the place of one of Hf or B in a supercell of 81 atoms that repeats every 9.4 Å, and the atoms were relaxed in the fixed cell. Each of two unlike sites was calculated.", "The values leave out spin–orbit coupling."], "caution": "Some of these results are doubtful; see the notes after them.", "values": {"replaces": "Hf", "heat_of_solution_from_its_element_eV": 6.37, "chemical_potential_of_the_replaced_atom_for_that_heat_from_its_element_eV": -3.21, "heat_of_solution_at_saturation_eV": 6.37, "change_of_volume_Å3_per_solute_atom": 6.1}, "structure": {"cell": {"a": 3.136, "c": 3.479}, "sites": [["Hf", "1a", 0, 0, 0], ["B", "2d", "1/3", "2/3", 0.5]], "relaxed_in": "r²SCAN", "starting_structure": "a measured one from the Crystallography Open Database"}, "ground_state": {"method": "r²SCAN", "program": "dft", "energy_above_hull_meV_per_atom": 0, "magnetic_order": "none"}, "notes_on_the_results": {"notes": ["Its heat of solution on Hf is 6.37 eV, counted from trigonal Te (space group P3_121). That is for the growth of the host that favours the solute most, with a chemical potential, counted from the element at 0 K, of −3.21 eV for Hf, in equilibrium with elemental B. The heat would be 9.01 eV on B, in the growth that favours each. So those differences needn't be site preferences. The Te prefers the site of Hf to that of B by 4.24 eV where the host is grown poorest in Hf, and the site of B to that of Hf by 0.58 eV where it is poorest in B. None of the compounds of Te that were calculated would form first in that growth, so the heat at saturation is the same. The higher the heat at saturation, the less dissolves.", "With the Te on Hf, relaxing moves the nearest atoms: 12 B by 0.06 Å outwards on average. The Te ends 0.26 Å off the site, and as nearest neighbours has 12 B at 2.41 to 2.74 Å. By the cell's stress and the host's bulk modulus, each atom of Te would swell the crystal by 6.1 Å³, or 61% of a mean atom's volume. For the fixed cell's strain, 0.02 eV has been taken off its energy there. For a large misfit, larger cells changed the heats by up to 0.2 eV in our three tests, and may change them by more. This state has no moments, and no run started with one on the solute.", "On B the Te would change the volume by +19.9 Å³, and has 3 B at 2.12 Å.", "No site between the atoms was calculated. Each cell was relaxed again after the Te had been pushed 0.3 Å off its place, so that no symmetry could hold it. That lowered the cell's energy by 0.03 eV for the lone Te on Hf, and the results above are for that form. A lower form may still have been missed. Zero-point motion and the entropy of vibrations are left out."]}, "run_times": {"this_property": ["Choice of a supercell: 2 s on 16 vCPUs (Intel Xeon).", "r²SCAN single point (3 atoms, 18×18×18 k-mesh): 6 s on 4 vCPUs (Intel Xeon 6975P-C).", "r²SCAN single point, 2 runs (3 atoms, 18×18×18 k-mesh): 10 s each on 4 vCPUs (AMD EPYC).", "r²SCAN single point, 3 runs (81 atoms, 6×6×6 k-mesh): 66 s to 7.5 min each on 16 vCPUs (AMD EPYC), summing to 11 min.", "r²SCAN relaxation in a fixed cell, 7 runs (81 atoms, 3×3×3 k-mesh): from 23 s to 92 s (both of those: 5 steps) on 16 vCPUs (AMD EPYC), summing to 5.9 min.", "Together these used 4.5 vCPU-hours.", "Its runs, timed or not, include those on the perfect crystal, but not any shared ones behind its elements' energies and its competing phases."]}}